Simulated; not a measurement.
{"formula": "AlSb", "space_group": "F-43m", "property": "a dopant's or impurity's charge states, levels and formation energy", "of": {"defect": "Pd on Al's site"}, "series": ["Guests on Al's site in AlSb (F-43m)", "Pd on Al's site in different crystals"], "results": {"r²SCAN+rVV10": {"method": {"name": "r²SCAN+rVV10 supercell at one k-point, searched from several starting structures in PBEsol, corrected for its size, and set against HSE06's band edges, with the energies of the states that are stable or nearly so from a larger supercell of 128 atoms at four k-points", "program": "VASP 6.6.1 for the supercells and the alignment of the band edges, and our DFT code for the host's permittivities, gap in HSE06 and competing phases, with our own scripts for the search, the relaxations and the size correction", "known_error": "As it's run here, against 33 measured levels of 4d and 5d metals on a site (21 in Si or Ge), this method was 0.18 eV off on average, or 14% of the gap (35% at worst), and mostly too high, where guessing mid-gap is 26% off. Any that it didn't find in the gap (5) count as at its edge. That passed our mark. The tests of the method as it's run here weren't blind: the calculation, and our rules for which values count, were refined after results on those cases had been seen, though nothing was fitted to them. Formation energies were checked only for 8 interstitial 3d metals in Si, and were 0.43 eV (16%) from measured ones on average, and mostly too low.", "formation_energies": "They are VASP's, all raised by 0.07 eV, which is our DFT code's difference from it on single points at a charge of −1, each with its own elements. That is because VASP's PAW files here are lighter."}, "values": {"host_band_gap_in_HSE06_eV": 1.76, "stable_charges": [0, -1, -2, -3], "further_charges_may_be_stable": true, "transition_levels": [{"charges": "0/-1", "above_valence_band_eV": 0.78, "below_conduction_band_eV": 0.97}, {"charges": "-1/-2", "above_valence_band_eV": 1.24, "below_conduction_band_eV": 0.52}, {"charges": "-2/-3", "above_valence_band_eV": 1.74, "below_conduction_band_eV": 0.02}], "formation_energy_with_fermi_level_at_valence_band_top_eV": {"0": 2.65, "-1": 3.44, "-2": 4.68, "-3": 6.41}, "formation_energy_with_fermi_level_in_mid_gap_eV": 2.56, "growth_for_these_energies": {"favours_the_defect": "most", "chemical_potentials_from_elements_at_0_K_eV": {"Pd": -1.36, "Al": -0.48}, "in_equilibrium_with": ["elemental Sb", "solid PdAl from the Materials Project"]}, "unpaired_electrons": {"0": 1, "-1": null, "-2": 1, "-3": 0}}, "bader_charges": {"method": "Bader's partition of r²SCAN+rVV10's density in our DFT code, on VASP's structures and spins, in units of e. They are usually much smaller than formal charges.", "by_the_cell's_charge": {"+1": {"guest": -0.38, "atom_that_it_replaces": 1.84, "nearest_neighbours": [{"element": "Sb", "count": 4, "mean_charge": -1.17, "in_the_perfect_crystal": -1.84}]}, "0": {"guest": -0.4, "atom_that_it_replaces": 1.84, "nearest_neighbours": [{"element": "Sb", "count": 4, "mean_charge": -1.27, "in_the_perfect_crystal": -1.84}]}, "−1": {"guest": -0.46, "atom_that_it_replaces": 1.84, "nearest_neighbours": [{"element": "Sb", "count": 4, "mean_charge": -1.35, "in_the_perfect_crystal": -1.84}]}, "−2": {"guest": -0.48, "atom_that_it_replaces": 1.84, "nearest_neighbours": [{"element": "Sb", "count": 4, "mean_charge": -1.46, "in_the_perfect_crystal": -1.84}]}, "−3": {"guest": -0.58, "atom_that_it_replaces": 1.84, "nearest_neighbours": [{"element": "Sb", "count": 4, "mean_charge": -1.53, "in_the_perfect_crystal": -1.84}]}}}, "second_code": {"method": "Our DFT code repeated the stable states in r²SCAN+rVV10 as single points on VASP's structures and spins, with its own PAW files and its own energies of the elements. It then searched each for a lower electronic state, with the spin free and the atoms held. The structures, the band edges, any change in a larger supercell and any hydrogen-like estimate are taken from the first calculation, so those aren't checked.", "levels_above_valence_band": {"(0/−1)": {"VASP_eV": 0.78, "dft_eV": 0.78, "difference_as_percent_of_the_gap": 0.0}, "(−1/−2)": {"VASP_eV": 1.24, "dft_eV": 1.24, "difference_as_percent_of_the_gap": -0.1}, "(−2/−3)": {"VASP_eV": 1.74, "dft_eV": 1.74, "difference_as_percent_of_the_gap": 0.4}}, "formation_energy_from_the_elements_in_mid_gap": {"VASP_eV": 1.6, "dft_eV": 1.67, "difference_as_percent": 4.6}, "search_by_charge": {"+1": "It found no state more than 0.05 eV lower.", "0": "It found no state more than 0.05 eV lower.", "−1": "It found no state more than 0.05 eV lower.", "−2": "It found no state more than 0.05 eV lower.", "−3": "It found no state more than 0.05 eV lower."}}, "g0w0": {"method": "Our DFT code ran G₀W₀ from r²SCAN, without spin–orbit coupling, on the host's own cell, with a k-mesh of 4×4×4, and on the defect's closed shells, with the supercell's 54 sites and one k-point. A closed shell's quasiparticle gives the level with the atoms held, and our own code corrects that for the cell's size, taking its charge as a point. VASP's energy of the relaxation that follows is added where an electron leaves, and subtracted where one arrives. A level that takes several electrons at once is the mean of its steps. These levels weren't converged in the cell's size or checked against measurements, and a d or f level can depend strongly on the functional from which G₀W₀ starts.", "host's_gap_eV": 1.95, "levels": {"(0/−1)": {"r²SCAN+rVV10's_level_as_percent_of_HSE06's_gap": 44, "doubt": "Our DFT code warned of this quasiparticle, or it mixes several of r²SCAN's orbitals.", "G₀W₀'s_level_above_its_valence_band_eV": 0.84, "as_percent_of_its_gap": 43, "steps": [{"from_charge": -1, "to_charge": 0, "G₀W₀'s_level_with_the_atoms_held_eV": 0.72, "r²SCAN+rVV10's_relaxation_energy_eV": 0.14, "change_in_a_larger_supercell_eV": -0.01}]}, "(−1/−2)": {"r²SCAN+rVV10's_level_as_percent_of_HSE06's_gap": 71, "G₀W₀'s_level_above_its_valence_band_eV": 1.27, "as_percent_of_its_gap": 65, "steps": [{"from_charge": -1, "to_charge": -2, "G₀W₀'s_level_with_the_atoms_held_eV": 1.47, "r²SCAN+rVV10's_relaxation_energy_eV": 0.12, "change_in_a_larger_supercell_eV": -0.07}]}, "(−2/−3)": {"r²SCAN+rVV10's_level_as_percent_of_HSE06's_gap": 99, "G₀W₀'s_level_above_its_valence_band_eV": 1.8, "as_percent_of_its_gap": 92, "steps": [{"from_charge": -3, "to_charge": -2, "G₀W₀'s_level_with_the_atoms_held_eV": 1.87, "r²SCAN+rVV10's_relaxation_energy_eV": 0.12, "change_in_a_larger_supercell_eV": -0.19}]}}}}, "HSE06": {"method": {"name": "HSE06 supercell at one k-point, with the atoms relaxed from where r²SCAN+rVV10 left them after a search in PBEsol, and corrected for its size, with r²SCAN+rVV10's changes of energy in a larger supercell of 128 atoms at four k-points", "program": "Our DFT code, after the semilocal runs in VASP 6.6.1, with our own scripts for the search, the relaxations and the size correction", "known_error": "As it's run here, against 33 measured levels of 4d and 5d metals on a site (21 in Si or Ge), this method was 0.12 eV off on average, or 10% of the gap (32% at worst), and mostly too high, where guessing mid-gap is 26% off. Any that it didn't find in the gap (6) count as at its edge. That passed our mark. The tests of the method as it's run here weren't blind: the calculation, and our rules for which values count, were refined after results on those cases had been seen, though nothing was fitted to them."}, "values": {"host_band_gap_eV": 1.76, "stable_charges": [1, 0, -1, -2, -3], "transition_levels": [{"charges": "+1/0", "above_valence_band_eV": 0.21, "below_conduction_band_eV": 1.55}, {"charges": "0/-1", "above_valence_band_eV": 0.6, "below_conduction_band_eV": 1.16}, {"charges": "-1/-2", "above_valence_band_eV": 1.09, "below_conduction_band_eV": 0.66}, {"charges": "-2/-3", "above_valence_band_eV": 1.64, "below_conduction_band_eV": 0.12}], "capture_of_a_carrier": {"check_of_the_relaxation_energy": {"method": "r²SCAN+rVV10 in VASP, on its own structures, corrected for each cell's size", "in_the_first_supercell_at_one_k_point_eV": 0.1, "in_128_atoms_with_four_k_points_eV": 0.11, "note": "With those four the defect's level is a partly filled band, which can hide a real Jahn–Teller distortion, so that cell's value may itself be too low."}, "charge_before": -2, "captures": "hole", "zero_phonon_line_eV": 1.09, "relaxation_energy_eV": 0.12, "mean_phonon_energy_meV": 27, "huang_rhys_factor": 4.6, "classical_barrier_to_nonradiative_capture_eV": 1.89, "emission_peak_if_radiative_eV": 0.97, "emission_width_at_300_K_eV": 0.2}}}, "DD-RSH-CAM": {"method": {"name": "DD-RSH-CAM supercell at one k-point, with the atoms relaxed from where r²SCAN+rVV10 left them after a search in PBEsol, and corrected for its size, with r²SCAN+rVV10's changes of energy in a larger supercell of 128 atoms at four k-points", "program": "Our DFT code, after the semilocal runs in VASP 6.6.1, with our own scripts for the search, the relaxations and the size correction", "known_error": "As it's run here, against 31 measured levels of 4d and 5d metals on a site (21 in Si or Ge), this method was 0.17 eV off on average, or 13% of the gap (32% at worst), and mostly too high, where guessing mid-gap is 25% off. Any that it didn't find in the gap (6) count as at its edge. That passed our mark. It gave no value for 2 more. The tests of the method as it's run here weren't blind: the calculation, and our rules for which values count, were refined after results on those cases had been seen, though nothing was fitted to them."}, "values": {"host_band_gap_eV": 1.79, "stable_charges": [1, 0, -1, -2, -3], "transition_levels": [{"charges": "+1/0", "above_valence_band_eV": 0.25, "below_conduction_band_eV": 1.54}, {"charges": "0/-1", "above_valence_band_eV": 0.63, "below_conduction_band_eV": 1.16}, {"charges": "-1/-2", "above_valence_band_eV": 1.1, "below_conduction_band_eV": 0.69}, {"charges": "-2/-3", "above_valence_band_eV": 1.68, "below_conduction_band_eV": 0.11}], "capture_of_a_carrier": {"check_of_the_relaxation_energy": {"method": "r²SCAN+rVV10 in VASP, on its own structures, corrected for each cell's size", "in_the_first_supercell_at_one_k_point_eV": 0.1, "in_128_atoms_with_four_k_points_eV": 0.11, "note": "With those four the defect's level is a partly filled band, which can hide a real Jahn–Teller distortion, so that cell's value may itself be too low."}, "charge_before": -2, "captures": "hole", "zero_phonon_line_eV": 1.1, "relaxation_energy_eV": 0.14, "mean_phonon_energy_meV": 29, "huang_rhys_factor": 4.9, "classical_barrier_to_nonradiative_capture_eV": 1.65, "emission_peak_if_radiative_eV": 0.96, "emission_width_at_300_K_eV": 0.21}}}}, "formation_energy_from_the_elements_in_mid_gap": {"about": "The guest comes from its element at 0 K, and any atom that it replaces returns to its own, so no compound limits their chemical potentials. The Fermi level is in the middle of HSE06's gap, and each method has its own lowest charge there. The elements have r²SCAN's structures and magnetic orders in each method, but for weak moments and moves worth under 0.05 eV, and any change that r²SCAN found in a larger supercell is added in each. Unless it's noted otherwise, the r²SCAN and rev-vdW-DF2 values are VASP's, shifted by our DFT code's difference from it on single points in r²SCAN. The HSE06 value comes from the same code and supercells as its levels, with no dispersion forces. The rev-vdW-DF2 value comes from single points in VASP on r²SCAN's structures and spins, at each charge within 0.5 eV of the lowest in r²SCAN. HSE06's and rev-vdW-DF2's formation energies haven't been checked against measurements. HSE06's value rests on elemental Pd, and a hybrid is poorly suited to a metal with partly filled d bands.", "r²SCAN+rVV10": {"program": "VASP, shifted towards our DFT code", "charge": -1, "energy_eV": 1.67}, "HSE06": {"program": "our DFT code", "charge": -1, "energy_eV": 1.35, "by_charge_with_fermi_level_at_valence_band_top_eV": {"+1": 1.42, "0": 1.63, "−1": 2.23, "−2": 3.32, "−3": 4.96}}, "rev-vdW-DF2": {"program": "VASP, shifted towards our DFT code", "charge": -1, "energy_eV": 1.41}, "agreement": {"on_the_sign": "they agree", "spread_eV": 0.32, "spread_as_percent_of_the_mean_size": 22}}, "explaining_quantities": {"about": "These are for the first supercell, and the charges that came out stable, except those whose energy is only an estimate. Each functional relaxes from the last one's structure, and stops once it's predicted to gain under 8 meV more (16 in r²SCAN, after its first step), so distances may be a few hundredths of an Å off its own minimum, or still the last one's. One k-point can split bonds that should be equal, by as much as 6% for a soft centre in a narrow gap, and so a splitting of that size doesn't show a real distortion. A guest's move off its site may be false too. Orbitals are Kohn–Sham ones at the supercell's one k-point, which misses the band edges, and count from that functional's own valence-band top with no correction for the cell's charge, so they aren't transition levels. The nearest atoms needn't all be bonded.", "host_band_edges_on_r²SCAN+rVV10's_structure_with_the_mean_potentials_aligned": {"r²SCAN+rVV10": {"valence_band_top_eV": 0.0, "conduction_band_bottom_eV": 1.42}, "HSE06": {"valence_band_top_eV": -0.26, "conduction_band_bottom_eV": 1.49}}, "host_static_permittivity_in_r²SCAN_principal_values": [11.5, 11.5, 11.5], "r²SCAN+rVV10": {"moments_and_shares": "within VASP's atomic spheres", "nearest_atoms_of_the_replaced_atom_Å": {"Sb": [2.67, 2.67, 2.67, 2.67]}, "by_charge": {"+1": {"is_settled": false, "nearest_atoms_Å": {"Sb": [2.58, 2.59, 2.65, 2.65]}, "guest_off_its_site_Å": 0.21, "largest_move_of_a_host_atom_Å": 0.27, "the_cell's_moment_μB": 0, "highest_filled_orbital": {"eV": -0.3, "percent_on_the_guest": 16}, "lowest_empty_orbital": {"eV": 0.37, "percent_on_the_guest": 39}}, "0": {"nearest_atoms_Å": {"Sb": [2.6, 2.6, 2.62, 2.62]}, "guest_off_its_site_Å": 0.1, "largest_move_of_a_host_atom_Å": 0.13, "the_cell's_moment_μB": 1, "moment_on_the_guest_μB": 0.26, "highest_filled_orbital": {"eV": 0.2, "percent_on_the_guest": 37}, "lowest_empty_orbital": {"eV": 0.49, "percent_on_the_guest": 32}}, "-1": {"is_settled": false, "nearest_atoms_Å": {"Sb": [2.58, 2.58, 2.6, 2.6]}, "guest_off_its_site_Å": 0.02, "largest_move_of_a_host_atom_Å": 0.2, "the_cell's_moment_μB": 0, "highest_filled_orbital": {"eV": 0.37, "percent_on_the_guest": 43}, "lowest_empty_orbital": {"eV": 0.76, "percent_on_the_guest": 40}}, "-2": {"nearest_atoms_Å": {"Sb": [2.58, 2.59, 2.59, 2.59]}, "guest_off_its_site_Å": 0.02, "largest_move_of_a_host_atom_Å": 0.12, "the_cell's_moment_μB": 1, "moment_on_the_guest_μB": 0.28, "highest_filled_orbital": {"eV": 0.68, "percent_on_the_guest": 40}, "lowest_empty_orbital": {"eV": 1.11, "percent_on_the_guest": 48}}, "-3": {"nearest_atoms_Å": {"Sb": [2.55, 2.56, 2.57, 2.57]}, "guest_off_its_site_Å": 0.04, "largest_move_of_a_host_atom_Å": 0.14, "the_cell's_moment_μB": 0, "highest_filled_orbital": {"eV": 1.06, "percent_on_the_guest": 50}, "lowest_empty_orbital": {"eV": 1.82, "percent_on_the_guest": 2}}}}, "HSE06": {"moments_and_shares": "Hirshfeld's and Voronoi's, in our DFT code", "nearest_atoms_of_the_replaced_atom_Å": {"Sb": [2.67, 2.67, 2.67, 2.67]}, "by_charge": {"+1": {"nearest_atoms_Å": {"Sb": [2.59, 2.59, 2.66, 2.66]}, "guest_off_its_site_Å": 0.22, "largest_move_of_a_host_atom_Å": 0.28, "the_cell's_moment_μB": 0, "highest_filled_orbital": {"eV": -0.33, "percent_on_the_guest": 5}, "lowest_empty_orbital": {"eV": 0.63, "percent_on_the_guest": 18}}, "0": {"nearest_atoms_Å": {"Sb": [2.6, 2.61, 2.63, 2.63]}, "guest_off_its_site_Å": 0.11, "largest_move_of_a_host_atom_Å": 0.14, "the_cell's_moment_μB": 1, "moment_on_the_guest_μB": 0.3, "highest_filled_orbital": {"eV": 0.1, "percent_on_the_guest": 19}, "lowest_empty_orbital": {"eV": 0.73, "percent_on_the_guest": 20}}, "-1": {"nearest_atoms_Å": {"Sb": [2.58, 2.58, 2.61, 2.61]}, "guest_off_its_site_Å": 0.02, "largest_move_of_a_host_atom_Å": 0.21, "the_cell's_moment_μB": 0, "highest_filled_orbital": {"eV": 0.25, "percent_on_the_guest": 22}, "lowest_empty_orbital": {"eV": 1.07, "percent_on_the_guest": 26}}, "-2": {"no_atom_moved_in_this_functional": true, "nearest_atoms_Å": {"Sb": [2.58, 2.59, 2.59, 2.59]}, "guest_off_its_site_Å": 0.02, "largest_move_of_a_host_atom_Å": 0.12, "the_cell's_moment_μB": 1, "moment_on_the_guest_μB": 0.34, "highest_filled_orbital": {"eV": 0.59, "percent_on_the_guest": 20}, "lowest_empty_orbital": {"eV": 1.49, "percent_on_the_guest": 32}}, "-3": {"no_atom_moved_in_this_functional": true, "nearest_atoms_Å": {"Sb": [2.55, 2.56, 2.57, 2.57]}, "guest_off_its_site_Å": 0.04, "largest_move_of_a_host_atom_Å": 0.14, "the_cell's_moment_μB": 0, "highest_filled_orbital": {"eV": 0.96, "percent_on_the_guest": 28}, "lowest_empty_orbital": {"eV": 2.16, "percent_on_the_guest": 0}}}}, "DD-RSH-CAM": {"moments_and_shares": "Hirshfeld's and Voronoi's, in our DFT code", "nearest_atoms_of_the_replaced_atom_Å": {"Sb": [2.67, 2.67, 2.67, 2.67]}, "by_charge": {"+1": {"nearest_atoms_Å": {"Sb": [2.58, 2.59, 2.66, 2.66]}, "guest_off_its_site_Å": 0.22, "largest_move_of_a_host_atom_Å": 0.29, "the_cell's_moment_μB": 0, "highest_filled_orbital": {"eV": -0.33, "percent_on_the_guest": 5}, "lowest_empty_orbital": {"eV": 0.74, "percent_on_the_guest": 16}}, "0": {"no_atom_moved_in_this_functional": true, "nearest_atoms_Å": {"Sb": [2.6, 2.6, 2.62, 2.62]}, "guest_off_its_site_Å": 0.1, "largest_move_of_a_host_atom_Å": 0.13, "the_cell's_moment_μB": 1, "moment_on_the_guest_μB": 0.32, "highest_filled_orbital": {"eV": 0.09, "percent_on_the_guest": 17}, "lowest_empty_orbital": {"eV": 0.81, "percent_on_the_guest": 18}}, "-1": {"nearest_atoms_Å": {"Sb": [2.57, 2.57, 2.61, 2.61]}, "guest_off_its_site_Å": 0.02, "largest_move_of_a_host_atom_Å": 0.21, "the_cell's_moment_μB": 0, "highest_filled_orbital": {"eV": 0.22, "percent_on_the_guest": 20}, "lowest_empty_orbital": {"eV": 1.17, "percent_on_the_guest": 24}}, "-2": {"nearest_atoms_Å": {"Sb": [2.59, 2.59, 2.59, 2.6]}, "guest_off_its_site_Å": 0.02, "largest_move_of_a_host_atom_Å": 0.12, "the_cell's_moment_μB": 1, "moment_on_the_guest_μB": 0.38, "highest_filled_orbital": {"eV": 0.51, "percent_on_the_guest": 17}, "lowest_empty_orbital": {"eV": 1.64, "percent_on_the_guest": 33}}, "-3": {"no_atom_moved_in_this_functional": true, "nearest_atoms_Å": {"Sb": [2.55, 2.56, 2.57, 2.57]}, "guest_off_its_site_Å": 0.04, "largest_move_of_a_host_atom_Å": 0.14, "the_cell's_moment_μB": 0, "highest_filled_orbital": {"eV": 0.92, "percent_on_the_guest": 24}, "lowest_empty_orbital": {"eV": 2.19, "percent_on_the_guest": 0}}}}}, "structure": {"host": {"relaxed_in": "r²SCAN+rVV10", "relaxed_by": "our DFT code", "cell": {"a": 6.158}, "sites": [["Al", "4a", 0, 0, 0], ["Sb", "4c", 0.25, 0.25, 0.25]], "starting_structure": "a measured one from the Crystallography Open Database"}, "defect_in_r²SCAN+rVV10": {"supercell_vectors_Å": [[9.237, 0.0, -9.237], [0.0, 9.237, -9.237], [9.237, 9.237, 0.0]], "the_16_nearest_atoms_from_the_guest_by_charge_Å": {"+1, not settled": [["Sb", -1.64, 1.12, -1.65], ["Sb", 1.64, 1.13, 1.65], ["Sb", -1.48, -1.62, 1.49], ["Sb", 1.49, -1.62, -1.48], ["Al", -3.07, 2.8, -0.02], ["Al", -0.03, 2.8, -3.08], ["Al", 3.09, 2.8, 0.05], ["Al", 0.06, 2.81, 3.1], ["Al", 3.1, -0.11, -3.08], ["Al", -3.08, -0.11, 3.1], ["Al", -3.06, -3.21, -0.01], ["Al", -0.01, -3.21, -3.07], ["Al", 3.07, -3.2, 0.04], ["Al", 0.03, -3.2, 3.08], ["Al", 3.19, -0.27, 3.19], ["Al", -3.2, -0.29, -3.19]], "0": [["Sb", -1.57, 1.32, -1.59], ["Sb", 1.56, 1.34, 1.59], ["Sb", 1.44, -1.62, -1.48], ["Sb", -1.46, -1.62, 1.47], ["Al", -3.06, 2.95, -0.04], ["Al", 3.06, 2.95, 0.06], ["Al", -0.04, 2.96, -3.06], ["Al", 0.06, 2.96, 3.08], ["Al", 3.03, -0.05, -3.04], ["Al", -3.03, -0.05, 3.05], ["Al", 3.06, -3.14, 0.03], ["Al", -3.07, -3.15, -0.02], ["Al", 0.02, -3.15, 3.08], ["Al", 3.11, -0.09, 3.13], ["Al", -0.03, -3.16, -3.08], ["Al", -3.13, -0.1, -3.13]], "-1, not settled": [["Sb", -1.38, -1.63, 1.45], ["Sb", 1.41, -1.63, -1.42], ["Sb", -1.48, 1.5, -1.52], ["Sb", 1.5, 1.48, 1.53], ["Al", -2.95, -0.01, 3.0], ["Al", 2.98, -0.01, -2.97], ["Al", -3.04, 0.06, -3.06], ["Al", -3.02, 3.08, -0.06], ["Al", 3.05, 3.07, 0.08], ["Al", 3.06, 0.06, 3.07], ["Al", -3.04, -3.1, 0.0], ["Al", -0.05, 3.1, -3.05], ["Al", 0.08, 3.09, 3.07], ["Al", 3.07, -3.1, 0.04], ["Al", -0.02, -3.12, -3.08], ["Al", 0.05, -3.12, 3.1]], "-2": [["Sb", 1.5, 1.47, 1.5], ["Sb", -1.49, 1.49, -1.5], ["Sb", -1.44, -1.57, 1.48], ["Sb", 1.47, -1.57, -1.45], ["Al", -3.01, -0.05, 3.03], ["Al", 3.03, -0.05, -3.01], ["Al", -3.03, 0.05, -3.04], ["Al", -3.03, 3.05, -0.06], ["Al", 3.05, 3.04, 0.07], ["Al", 0.07, 3.04, 3.06], ["Al", -0.05, 3.05, -3.04], ["Al", 3.05, 0.05, 3.05], ["Al", -3.04, -3.09, 0.04], ["Al", 0.04, -3.1, -3.05], ["Al", 3.07, -3.09, -0.02], ["Al", -0.02, -3.1, 3.08]], "-3": [["Sb", 1.47, 1.49, 1.47], ["Sb", -1.46, 1.51, -1.46], ["Sb", -1.49, -1.44, 1.51], ["Sb", 1.51, -1.44, -1.49], ["Al", -3.02, 0.11, -3.02], ["Al", 0.1, -3.01, -3.03], ["Al", -3.04, -3.01, 0.1], ["Al", -0.08, -3.01, 3.06], ["Al", 3.06, -3.01, -0.08], ["Al", 3.04, 0.11, 3.03], ["Al", 0.07, 3.05, 3.04], ["Al", -0.05, 3.06, -3.03], ["Al", 3.04, 3.05, 0.07], ["Al", -3.03, 3.07, -0.06], ["Al", 3.08, -0.04, -3.06], ["Al", -3.06, -0.04, 3.08]]}}}, "notes": {"on all the methods": ["Charges from +1 to −3 were calculated, in a supercell of 54 atoms whose images lie 13.1 Å apart. There, at one mean-value k-point, away from Γ, VASP relaxed 38 defect structures with PBEsol, and then, with r²SCAN+rVV10, the best at each charge that the defect held. A relaxation stops, often at its first step in the second functional, once it is predicted to gain under 4 meV more in the first or 8 meV in the second (16 after its first step), and that gain is counted. One that runs out of steps may have up to 50 meV left. The size correction (after Kumagai and Oba) uses a static permittivity of 11.5. Of the structures in PBEsol, 20 began from random distortions, at charges of +1, 0, −1, −2 and −3. Where PBEsol left other forms near the best there, the lowest few were relaxed in r²SCAN+rVV10 too. That stage found no clearly lower state that is counted.", "Only the nearest neighbours are listed, so longer bonds may be left out.", "Every value leaves out spin–orbit coupling, which in r²SCAN+rVV10 narrows the host's gap by 0.21 eV (14%).", "The host was relaxed with its symmetry kept. On a coarser k-mesh that both codes took, VASP's gap with the supercell's PAW files differs from our DFT code's in HSE06 by +0.052 eV (+3.0%), and in DD-RSH-CAM by +0.204 eV (+11.4%). The conduction-band bottom is set by our DFT code's gap, so depths below it from VASP's cells would change by as much against VASP's own.", "DD-RSH-CAM's share of exact exchange comes from the electronic permittivity in r²SCAN, and wasn't made self-consistent. Fitted to the screening in the random-phase approximation on r²SCAN's bands, its inverse range is 1.14 Å⁻¹.", "The search can still miss a lower structure. In 91 settled defects of a random sample, twelve further random starting structures at each charge that they held lowered the least energy at some Fermi level by over 0.1 eV in 11, in r²SCAN's first supercell. The median of those falls was 0.4 eV (17% of the gap), and the largest 1.9 eV. Counting unstable charges too, 27 of 424 states fell by over 0.1 eV. This record's values include no such further random structures.", "To scale any error here, 0.1 eV is 5.7% of this crystal's gap in HSE06. The tests and other runs of ours that the methods' notes cite mostly used earlier builds of the programs."], "on r²SCAN+rVV10": ["Aligned by the mean electrostatic potential, HSE06's valence-band top lies 0.26 eV below r²SCAN+rVV10's, and its conduction-band bottom 0.07 eV above r²SCAN+rVV10's, whose gap is 1.42 eV with the supercell's settings. Unless it is said below, a deep level stays put while those edges move, so its depth changes by that edge's shift.", "With r²SCAN+rVV10, VASP also relaxed the states that are stable or nearly so in a larger supercell, of 128 atoms whose images lie 17.4 Å apart, and corrected them likewise. That changed their energies by +0.25 eV at +1, +0.21 eV at 0, +0.19 eV at −1, +0.12 eV at −2 and −0.07 eV at −3. In that cell they and the perfect crystal were last relaxed with four k-points in place of one, which by itself changed their energies by up to 0.12 eV. The results include those changes, while the structures and the relaxation that follows a capture are the first cell's. Any other charge takes the change of the nearest one that was repeated. Counting from the valence-band top, the first cell alone gave (+1/0) at 0.42 eV; (0/−1) at 0.80 eV; (−1/−2) at 1.31 eV. Not all of that is settled. A still larger cell might move (−2/−3) and the formation energy by up to as much again, either way.", "It isn't clear whether one of its orbitals shifts with a band edge from r²SCAN to HSE06, which leaves its donor level (between 1.38 and 1.76 eV below the conduction-band bottom) unsettled.", "At a charge of −1, it has 4 Sb at 2.59 Å, where Al had 4 Sb at 2.67 Å. At a charge of −2, with one unpaired electron and 47% of the atoms' spin on one Pd, it has 4 Sb at 2.59 Å, where Al had 4 Sb at 2.67 Å. At a charge of 0, with one unpaired electron and 44% of the atoms' spin on one Pd, it has 4 Sb at 2.60 to 2.62 Å, where Al had 4 Sb at 2.67 Å. At a charge of +1, it has 4 Sb at 2.58 to 2.65 Å, where Al had 4 Sb at 2.67 Å. At a charge of −3, it has 4 Sb at 2.56 Å, where Al had 4 Sb at 2.67 Å.", "At a charge of 0 the defect can capture an electron from the conduction-band bottom, which frees 0.97 eV. The atoms then move, by 3.8 amu^½ Å in mass-weighted distance, and give 0.17 eV to phonons, so the emission peaks at 0.81 eV. Of that relaxation, 0.02 eV is the correction for the cell's size, mostly for the ions' polarisation beyond it. The motion and its forces are only those within the cell. By the forces that set off that motion, the phonons' mean energy is 24 meV, and so the Huang–Rhys factor is 6.9. That makes the band 0.15 eV wide at half its height in the cold, and 0.23 eV at 300 K. The two states' parabolas cross 0.97 eV up, which is the classical barrier to capture without light. Any error in HSE06's gap passes into these energies. Stiff modes rule the phonons' mean energy, so the Huang–Rhys factor is a lower bound. This isn't the light of a transition within Pd's own d or f shells, which wasn't calculated. In our tests of an earlier version of this method in GaN, emission peaks were 0.15 to 0.9 eV too low, or 4 to 26% of its gap.", "Where Pd has a partly filled d or f shell, its levels are less sure, since r²SCAN misplaces such a shell. The spin isn't settled, since in the first supercell, with two unpaired electrons the charge of −1 lies only about 0.02 eV higher than with none. That near the conduction-band bottom, and at so high a charge, (−2/−3) may not lie in the gap at all, given the error of the correction for the cell's size.", "The energy at a charge of +1 turns on whether one of its orbitals shifts with a band edge from r²SCAN to HSE06, so neither that nor its levels are settled. Whether a charge more positive than 0 is stable isn't known, since that turns on an energy that this method can't give.", "These numbers aren't settled, and are only for information. With the Fermi level at the valence-band top, the formation energy came out at 2.28 eV at a charge of +1. Counted from the valence-band top, the runs put the level (+1/0) at 0.37 eV.", "The level (−2/−3) lies inside r²SCAN's own conduction band, and would leave the gap if it moved with that edge to HSE06's.", "The chemical potentials rest on energies at 0 K in r²SCAN+rVV10, by our DFT code, of the elements, the host and any competing phases, each relaxed within its symmetry and searched for lower magnetic states in small cells. Those phases were picked from lists of known and predicted crystals by earlier calculations and learned potentials' estimates, so one may have been missed. Unmeasured cells that seem to be only the host with a little of the guest weren't counted."], "on HSE06": ["Our DFT code then relaxed the perfect cell and seven of the defect's structures in HSE06, on the same lattice but without dispersion forces. The perfect cell's atoms hardly moved. The valence-band top is the perfect cell's highest level, moved by HSE06's step from its k-point to the true top, and the gap of 1.8 eV is HSE06's by our DFT code.", "At each structure's end our DFT code searched for a lower electronic state, with the net spin free. The atoms were held in that search, so it can miss a state that is lower only once they have moved. For the states that count it found none more than 0.03 eV lower.", "With r²SCAN+rVV10, VASP also relaxed the states that are stable or nearly so in a larger supercell, of 128 atoms whose images lie 17.4 Å apart, and corrected them likewise. That changed their energies by +0.25 eV at +1, +0.21 eV at 0, +0.19 eV at −1, +0.12 eV at −2 and −0.07 eV at −3. In that cell they and the perfect crystal were last relaxed with four k-points in place of one, which by itself changed their energies by up to 0.12 eV. HSE06 wasn't run in that cell, and its energies at those charges are given the same changes. A still larger cell might move a level by up to as much again, either way. Any other charge takes the change of the nearest one that was repeated.", "As the Fermi level rises through the gap, the defect's charge goes from +1 to 0, then −1, then −2, then −3. (+1/0) lies 0.21 eV above the valence-band top and 1.55 eV below the conduction-band bottom. (0/−1) lies 0.60 eV above the valence-band top and 1.16 eV below the conduction-band bottom. (−1/−2) lies 1.09 eV above the valence-band top and 0.66 eV below the conduction-band bottom. (−2/−3) lies 1.64 eV above the valence-band top and 0.12 eV below the conduction-band bottom.", "Counting from the valence-band top, the study from r²SCAN+rVV10's energies, in the same gap, has (+1/0) at 0.37 eV; (0/−1) at 0.78 eV; (−1/−2) at 1.24 eV; (−2/−3) at 1.74 eV. Not all of that study's levels are settled.", "At a charge of −1, it has 4 Sb at 2.58 to 2.61 Å, where Al had 4 Sb at 2.67 Å. At a charge of 0, with one unpaired electron and 43% of the atoms' spin on one Pd and one Sb, it has 4 Sb at 2.62 Å, where Al had 4 Sb at 2.67 Å. At a charge of −2, with one unpaired electron and 67% of the atoms' spin on one Pd and two Sb, it has 4 Sb at 2.59 Å, where Al had 4 Sb at 2.67 Å. At a charge of +1, it has 4 Sb at 2.59 to 2.66 Å, where Al had 4 Sb at 2.67 Å. At a charge of −3, it has 4 Sb at 2.56 Å, where Al had 4 Sb at 2.67 Å.", "The defect's own relaxation in HSE06 gained 0.01 eV at +1, 0.01 eV at 0, 0.01 eV at −1, 0.00 eV at −2 and 0.00 eV at −3.", "At a charge of −2 the defect can capture a hole from the valence-band top, which frees 1.09 eV. The atoms then move, by 2.7 amu^½ Å in mass-weighted distance, and give 0.12 eV to phonons, so the emission peaks at 0.97 eV. By the forces that set off that motion, the phonons' mean energy is 27 meV, and so the Huang–Rhys factor is 4.6. That makes the band 0.14 eV wide at half its height in the cold, and 0.20 eV at 300 K. The two states' parabolas cross 1.9 eV up, which is the classical barrier to capture without light. Any error in HSE06's gap passes into these energies. Stiff modes rule the phonons' mean energy, so the Huang–Rhys factor is a lower bound. This isn't the light of a transition within Pd's own d or f shells, which wasn't calculated. This hybrid's light, as it's calculated here, wasn't checked against measurement.", "Where Pd has a partly filled d or f shell, its levels are less sure, since its starting structures and spins come from semilocal functionals, and a hybrid too can misplace such a shell. That near the conduction-band bottom, and at so high a charge, (−2/−3) may not lie in the gap at all, given the error of the correction for the cell's size."], "on DD-RSH-CAM": ["Our DFT code then relaxed the perfect cell and seven of the defect's structures in DD-RSH-CAM, on the same lattice but without dispersion forces. The perfect cell's atoms hardly moved. The valence-band top is the perfect cell's highest level, moved by DD-RSH-CAM's step from its k-point to the true top, and the gap of 1.8 eV is DD-RSH-CAM's by our DFT code. DD-RSH-CAM's share of exact exchange falls from 100% at short range to 10% at long range, which is the inverse of the crystal's electronic permittivity, and is half way between at 0.4 Å.", "At each structure's end our DFT code searched for a lower electronic state, with the net spin free. The atoms were held in that search, so it can miss a state that is lower only once they have moved. For the states that count it found none more than 0.03 eV lower.", "With r²SCAN+rVV10, VASP also relaxed the states that are stable or nearly so in a larger supercell, of 128 atoms whose images lie 17.4 Å apart, and corrected them likewise. That changed their energies by +0.25 eV at +1, +0.21 eV at 0, +0.19 eV at −1, +0.12 eV at −2 and −0.07 eV at −3. In that cell they and the perfect crystal were last relaxed with four k-points in place of one, which by itself changed their energies by up to 0.12 eV. DD-RSH-CAM wasn't run in that cell, and its energies at those charges are given the same changes. A still larger cell might move a level by up to as much again, either way. Any other charge takes the change of the nearest one that was repeated.", "As the Fermi level rises through the gap, the defect's charge goes from +1 to 0, then −1, then −2, then −3. (+1/0) lies 0.25 eV above the valence-band top and 1.54 eV below the conduction-band bottom. (0/−1) lies 0.63 eV above the valence-band top and 1.16 eV below the conduction-band bottom. (−1/−2) lies 1.10 eV above the valence-band top and 0.69 eV below the conduction-band bottom. (−2/−3) lies 1.68 eV above the valence-band top and 0.11 eV below the conduction-band bottom.", "Counting from the valence-band top, the study from r²SCAN+rVV10's energies, in HSE06's gap of 1.8 eV, has (+1/0) at 0.37 eV; (0/−1) at 0.78 eV; (−1/−2) at 1.24 eV; (−2/−3) at 1.74 eV. That puts (+1/0) 1.38 eV, (0/−1) 0.97 eV, (−1/−2) 0.52 eV and (−2/−3) 0.02 eV below HSE06's conduction-band bottom. Not all of that study's levels are settled.", "At a charge of −1, it has 4 Sb at 2.57 to 2.61 Å, where Al had 4 Sb at 2.67 Å. At a charge of 0, with one unpaired electron and 44% of the atoms' spin on one Pd and one Sb, it has 4 Sb at 2.60 to 2.62 Å, where Al had 4 Sb at 2.67 Å. At a charge of −2, with one unpaired electron and 70% of the atoms' spin on one Pd and two Sb, it has 4 Sb at 2.59 Å, where Al had 4 Sb at 2.67 Å. At a charge of +1, it has 4 Sb at 2.58 to 2.66 Å, where Al had 4 Sb at 2.67 Å. At a charge of −3, it has 4 Sb at 2.56 Å, where Al had 4 Sb at 2.67 Å.", "The defect's own relaxation in DD-RSH-CAM gained 0.01 eV at +1, 0.00 eV at 0, 0.01 eV at −1, 0.00 eV at −2 and 0.00 eV at −3.", "At a charge of −2 the defect can capture a hole from the valence-band top, which frees 1.10 eV. The atoms then move, by 2.6 amu^½ Å in mass-weighted distance, and give 0.14 eV to phonons, so the emission peaks at 0.96 eV. By the forces that set off that motion, the phonons' mean energy is 29 meV, and so the Huang–Rhys factor is 4.9. That makes the band 0.15 eV wide at half its height in the cold, and 0.21 eV at 300 K. The two states' parabolas cross 1.7 eV up, which is the classical barrier to capture without light. Any error in DD-RSH-CAM's gap passes into these energies. Stiff modes rule the phonons' mean energy, so the Huang–Rhys factor is a lower bound. This isn't the light of a transition within Pd's own d or f shells, which wasn't calculated. This hybrid's light, as it's calculated here, wasn't checked against measurement.", "Where Pd has a partly filled d or f shell, its levels are less sure, since its starting structures and spins come from semilocal functionals, and a hybrid too can misplace such a shell. That near the conduction-band bottom, and at so high a charge, (−2/−3) may not lie in the gap at all, given the error of the correction for the cell's size."]}, "run_times": ["HSE06 single point, with a search for lower states, in our DFT code (54 atoms): 18 s on one H200.", "HSE06 relaxation, with a search for lower states, in our DFT code (54 atoms): 9 s on one H200.", "HSE06 band edges of the host in our DFT code (2 atoms): 6 s on 16 vCPUs (AMD EPYC).", "HSE06 relaxation, with a search for lower states, in our DFT code, 7 runs (54 atoms): 292 to 2,591 s each on 8 vCPUs (AMD EPYC, Intel Xeon).", "DD-RSH-CAM single point, with a search for lower states, in our DFT code (54 atoms): 15 s on one H200.", "DD-RSH-CAM relaxation, with a search for lower states, in our DFT code (54 atoms): 11 s on one H200.", "DD-RSH-CAM band edges of the host in our DFT code (2 atoms): 7 s on 16 vCPUs (AMD EPYC).", "DD-RSH-CAM relaxation, with a search for lower states, in our DFT code, 7 runs (54 atoms): 385 to 1,605 s each on 8 vCPUs (AMD EPYC, Intel Xeon).", "HSE06 single point, with a search for lower states, in our DFT code (54 atoms): 178 s on 8 vCPUs (AMD EPYC).", "DD-RSH-CAM single point, with a search for lower states, in our DFT code (54 atoms): 290 s on 8 vCPUs (AMD EPYC).", "HSE06 single point of a reference in our DFT code, 2 runs (1 atoms): 7 to 12 s each on 8 vCPUs (AMD EPYC).", "r²SCAN+rVV10 single point, with a search for lower states, in our DFT code, 6 runs (54 atoms): 95 to 226 s each on 8 vCPUs (Intel Xeon).", "r²SCAN+rVV10 single point of a reference in our DFT code, 2 runs (1 atoms): 4 s each on 8 vCPUs (AMD EPYC, Intel Xeon).", "G₀W₀ of the host in our DFT code (2 atoms): 7 s on 16 vCPUs (AMD EPYC).", "G₀W₀ of a doped supercell in our DFT code, 2 runs (54 atoms): 80 to 235 s each on 16 vCPUs (AMD EPYC, Intel Xeon)."]}